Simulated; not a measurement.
{"formula": "ScV4Ru5", "space_group": "P4/mmm", "property": "orbital make-up of the electronic states", "method": {"name": "r²SCAN, with Löwdin's projections of the states", "program": "our DFT code", "known_error": "In our tests on 61 crystals, our DFT code and VASP agreed within 0.05 eV on a centre and 1 point on a share nine times in ten, but another choice of orbitals often changes a share by 10 to 60% of itself, and typically moves a centre by 0.1 eV, or by 0.3 for an early metal's d and 0.7 for a metal's p."}, "notes": ["Our DFT code projects the states on free atoms' orbitals, made orthogonal by Löwdin's method, and our own script averages over energy, so counts and shares are approximate.", "A shell's centre is the mean energy of the middle 80% of its filled states, over all its element's atoms, and its marks are the means around their 10% and 90% points. Its count includes its share of the bonds, so a formally empty shell has one too.", "Energies are from the Fermi level, and states are counted down to −12 eV, or −17 for Sc 3d and V 3d. A shell may have gaps between its marks, so its centre is a mean and needn't be a level. Weight in a distant band can pull a mark far out, and the centre too.", "Densities of states are of both spins, and are converged to about 5%, except beside narrow peaks and in dips. Those at the Fermi level are averaged over about 0.1 eV, so beside a steep edge they take in its tail.", "The rest of the states lies in shells that aren't named, such as most elements' outer s, or in no orbital, as between the atoms. Most metals' empty p shells aren't projected on, so their neighbours' counts and shares take in part of that weight.", "The d shell of Sc is wide enough to take in part of the neighbours' states, so its weight in the filled states and at the Fermi level can be too high.", "The remaining notes are on the crystal's structure and ground state.", "r²SCAN can give a metal moments that are too large, or that the real one lacks, and can choose the wrong order."], "caution": "The crystal's structure or ground state is in some doubt; see the notes after the results.", "structure": {"cell": {"a": 3.021, "c": 15.287}, "sites": [["Sc", "1a", 0, 0, 0], ["V", "2g", 0, 0, 0.2058], ["V", "2g", 0, 0, 0.4022], ["Ru", "1d", 0.5, 0.5, 0.5], ["Ru", "2h", 0.5, 0.5, 0.1148], ["Ru", "2h", 0.5, 0.5, 0.3082]], "relaxed_in": "r²SCAN", "starting_structure": "a calculated one from the Alexandria database"}, "values": {"filled_shells": {"Sc 3d": {"electrons_per_atom": 1.9, "centre_eV": -2.62, "lower_mark_eV": -4.5, "upper_mark_eV": -0.9}, "V 3d": {"electrons_per_atom": 3.8, "centre_eV": -2.81, "lower_mark_eV": -4.9, "upper_mark_eV": -0.4}, "Ru 4d": {"electrons_per_atom": 7.3, "centre_eV": -3.38, "lower_mark_eV": -5.1, "upper_mark_eV": -1.6}}, "states_at_the_fermi_level_per_eV_per_atom": 0.91, "mean_states_per_eV_per_atom_in_ranges_from_the_fermi_level": {"−1.5 to 0 eV": 0.52, "−0.3 to 0 eV": 0.72, "0 to 0.3 eV": 1.13, "0 to 1.5 eV": 1.7}, "shares_at_the_fermi_level_percent": {"V 3d": 65, "Ru 4d": 27, "Sc 3d": 2, "the rest": 5}, "states_at_the_fermi_level_per_eV_per_atom_of_its_element": {"Sc 3d": 0.22, "V 3d": 1.47, "Ru 4d": 0.5}}, "ground_state": {"method": "r²SCAN", "program": "our DFT code", "energy_above_hull_meV_per_atom": 21, "magnetic_order": "antiferromagnetic", "kind_of_order_is_decided_in_this_method": false}, "notes_on_the_results": {"notes": ["Within 1.5 eV of the Fermi level the density of states, per eV and atom and averaged over about 0.1 eV, is highest (2.22) at +0.75 eV. Within 1.5 eV of the Fermi level it is lowest (0.31) at −0.75 eV.", "The remaining notes are on the crystal's structure and ground state.", "The magnetic order is undecided, since the lowest states are too close to rank with confidence."]}, "run_times": {"this_property": ["Our DFT code, r²SCAN single point with density of states (20 atoms, 432 k-points, 1,452-point k-mesh for the density of states, spin-polarised): 3.1 min on 16 vCPUs (AMD EPYC)."]}}